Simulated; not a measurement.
{"formula": "Mg2NiTa2O8", "space_group": "C2/c", "property": "band gap and magnetic moments under pressure", "method": {"name": "r²SCAN+U (U = 2.4 eV on Ni), from cells of slightly less and more volume with the shape and atoms relaxed, at 0 K", "program": "dft", "known_error": "In our tests of r²SCAN on nine mostly stiff crystals without moments, the gap's dE/d ln V was on average 1.0 eV from the measured one and its dE/dP 7 meV per GPa, though a soft crystal's error per GPa can be many times that, and those tests say nothing of a magnet's slopes."}, "notes": ["The slopes leave out spin–orbit coupling, which can change them.", "The remaining notes are on the crystal's structure and ground state.", "In our tests on oxides of divalent Mn or Ni, the gap in r²SCAN with a U was mostly too narrow, by up to 1.8 eV.", "r²SCAN+U can choose the wrong magnetic order, or give one to a crystal that really has none."], "caution": "Some of these results are doubtful; see the notes after them.", "values": {"gap_slope_with_pressure_meV_per_GPa": null, "gap_slope_with_log_volume_eV": null, "least_direct_gap_slope_with_log_volume_eV": null, "log_moment_slope_with_log_volume": -0.03, "hydrostatic_bulk_modulus_GPa": 158}, "structure": {"cell": {"a": 18.773, "b": 5.912, "c": 5.131, "beta": 89.84}, "sites": [["Mg", "8f", 0.228, 0.1425, 0.2459], ["Ni", "4e", 0, 0.1424, 0.25], ["Ta", "8f", 0.1144, 0.3335, 0.7451], ["O", "8f", 0.0582, 0.1216, 0.5859], ["O", "8f", 0.0694, 0.3875, 0.0832], ["O", "8f", 0.1858, 0.3974, 0.4563], ["O", "8f", 0.1906, 0.1453, 0.8827]], "relaxed_in": "r²SCAN+U (U = 2.4 eV on Ni)", "starting_structure": "a calculated one from the Materials Project"}, "ground_state": {"method": "r²SCAN+U", "program": "dft", "energy_above_hull_meV_per_atom": 28, "band_gap_eV": 3.83, "band_gap_with_spin_orbit_eV": 3.82, "magnetic_order": "ferromagnetic", "kind_of_order_is_decided_in_this_method": false}, "notes_on_the_results": {"notes": ["With 2% less and more volume (steps of 0.02 in ln V), and the shape and atoms relaxed, in the same magnetic order, the pressure changes by +3.31 and −3.00 GPa, which is a bulk modulus of 158 GPa. Each 1% of volume changes a by 0.39%, b by 0.31% and c by 0.30%, and the angles too.", "The r²SCAN+U gap changes by −17 meV when squeezed and by +4 meV when stretched. Those make no single slope. The squeezed side alone gives a dE/d ln V of 0.85 eV and the stretched side 0.20, and neither counts as a result.", "The least direct gap changes by +19 meV when squeezed and by −36 meV when stretched. Those make no single slope. The squeezed side alone gives a dE/d ln V of −0.97 eV and the stretched side −1.82, and neither counts as a result.", "The integral of the spin density's size, which is 0.16 μB per atom, changes by +0.06% when squeezed and by −0.06% when stretched, so d ln m/d ln V is −0.03. The net moment doesn't change.", "The remaining notes are on the crystal's structure and ground state.", "The magnetic order is undecided, since the lowest states are too close to rank with confidence."]}, "run_times": {"this_property": ["r²SCAN+U relaxation in a fixed cell, 7 runs (26 atoms, 128 k-points, spin-polarised): from 27 s (1 step) to 64 s (6 steps) on 16 vCPUs (AMD EPYC), summing to 6.2 min.", "r²SCAN+U single point with band energies, 3 runs (26 atoms, 128 k-points, spin-polarised): from 28 s (bands at 61 k-points) to 32 s (bands at 62 k-points) on 16 vCPUs (AMD EPYC), summing to 91 s.", "Together these used 2.0 vCPU-hours."]}}